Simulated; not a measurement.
{"formula": "Sc2Ni2In", "space_group": "Cmmm", "property": "orbital make-up of the electronic states", "method": {"name": "r²SCAN, with Löwdin's projections of the states", "program": "our DFT code", "known_error": "In our tests on 61 crystals, our DFT code and VASP agreed within 0.05 eV on a centre and 1 point on a share nine times in ten, but another choice of orbitals often changes a share by 10 to 60% of itself, and typically moves a centre by 0.1 eV, or by 0.3 for an early metal's d and 0.7 for a metal's p."}, "notes": ["Our DFT code projects the states on free atoms' orbitals, made orthogonal by Löwdin's method, and our own script averages over energy, so counts and shares are approximate.", "A shell's centre is the mean energy of the middle 80% of its filled states, over all its element's atoms, and its marks are the means around their 10% and 90% points. Its count includes its share of the bonds, so a formally empty shell has one too.", "Energies are from the Fermi level, and states are counted down to −12 eV, or −17 for Sc 3d, In 5s and In 5p. A shell may have gaps between its marks, so its centre is a mean and needn't be a level. Weight in a distant band can pull a mark far out, and the centre too.", "Densities of states are of both spins, and are converged to about 5%, except beside narrow peaks and in dips. Those at the Fermi level are averaged over about 0.1 eV, so beside a steep edge they take in its tail.", "The rest of the states lies in shells that aren't named, such as most elements' outer s, or in no orbital, as between the atoms. Most metals' empty p shells aren't projected on, so their neighbours' counts and shares take in part of that weight.", "The d shell of Sc is wide enough to take in part of the neighbours' states, so its weight in the filled states and at the Fermi level can be too high.", "These states are calculated without spin–orbit coupling, which would split In 5p."], "structure": {"cell": {"a": 3.732, "b": 13.802, "c": 3.372}, "sites": [["Sc", "4i", 0, 0.1404, 0], ["Ni", "4j", 0, 0.3039, 0.5], ["In", "2c", 0.5, 0, 0.5]], "relaxed_in": "r²SCAN", "starting_structure": "a calculated one from the Open Quantum Materials Database"}, "values": {"filled_shells": {"Sc 3d": {"electrons_per_atom": 1.9, "centre_eV": -2.12, "lower_mark_eV": -4.3, "upper_mark_eV": -0.4}, "Ni 3d": {"electrons_per_atom": 8.9, "centre_eV": -2.07, "lower_mark_eV": -3.1, "upper_mark_eV": -1.0}, "In 5s": {"electrons_per_atom": 1.2, "centre_eV": -5.83, "lower_mark_eV": -7.8, "upper_mark_eV": -2.6}, "In 5p": {"electrons_per_atom": 2.5, "centre_eV": -2.46, "lower_mark_eV": -5.7, "upper_mark_eV": -0.5}}, "states_at_the_fermi_level_per_eV_per_atom": 0.58, "mean_states_per_eV_per_atom_in_ranges_from_the_fermi_level": {"−1.5 to 0 eV": 1.05, "−0.3 to 0 eV": 0.55, "0 to 0.3 eV": 0.56, "0 to 1.5 eV": 0.67}, "shares_at_the_fermi_level_percent": {"Sc 3d": 39, "Ni 3d": 29, "In 5p": 16, "In 5s": 1, "the rest": 15}, "states_at_the_fermi_level_per_eV_per_atom_of_its_element": {"Sc 3d": 0.56, "Ni 3d": 0.42, "In 5s": 0.035, "In 5p": 0.45}}, "ground_state": {"method": "r²SCAN", "program": "our DFT code", "energy_above_hull_meV_per_atom": 6, "magnetic_order": "none"}, "notes_on_the_results": {"notes": ["Within 1.5 eV of the Fermi level the density of states, per eV and atom and averaged over about 0.1 eV, is highest (2.35) at the lower end of that range. Within 1.5 eV of the Fermi level it is lowest (0.52) at −0.25 eV."]}, "run_times": {"this_property": ["Our DFT code, r²SCAN single point with density of states (5 atoms, 1,100 k-points, 6,156-point k-mesh for the density of states): 20 s on 16 vCPUs (AMD EPYC)."]}}